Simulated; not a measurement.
{"material": "amorphous SiO₂ on Ge₇Sn", "family": "amorphous insulators on silicon, germanium and other cubic channels", "design": {"channel": "Ge7Sn", "host": "Si", "guest": null, "share": 0.3, "nitrogen": 0}, "what": "one periodic stack of amorphous SiO₂ and Ge₇Sn(001), with two interfaces", "formula": "Sn12Ge76O114Si49", "method": "A stack is periodic, with two abrupt interfaces on Ge₇Sn(001), and has no native oxide, interlayer, hydrogen or fixed charge. The insulator has just enough extra anions to take the electrons of the faces' cut bonds. The channel is an unstrained, ordered cell of eight atoms, and not a random alloy. The insulator was melted and quenched between the faces by the learned potential PET-MAD, with every mass set to 25 u, under restraints that keep the channel whole, its back bonds free of anions, the anions apart and the film unpolarised. Then r²SCAN relaxed it for up to about eight steps at one k-point, with the channel's inner planes held, and lined up the two sides by the potentials at their atoms. The insulator's edges are medians over 6 cells of the glass alone, which PET-MAD quenched and r²SCAN relaxed. They are from PBE0 with 1/ε∞ of exact exchange, in one snapshot of PET-MAD's zero-point and 300 K vibrations. The channel's edges are HSE06's at r²SCAN's lattice, with the valence edge raised as spin–orbit coupling raises r²SCAN's. The code is our DFT code, but for the channel's lattice and spin–orbit shift and the glass's ε∞, which are VASP's.", "check_against_measurements": {"summary": "This method failed its check, against internal photoemission from one group on 12 channels and photoemission from seven groups on silicon. Between channels, a change in the insulator's conduction edge over the channel's valence edge was 0.68 eV off (root mean square), where 0.5 was allowed and predicting no change gives 0.70. A change of insulator was 0.69 eV off for electrons, against 0.64, and 0.87 for holes, against 0.92. Without silica, both were about twice as far off as predicting no change. Against internal photoemission, the conduction edges of insulators other than silica lay 0.5 eV too low on silicon, on average, and 0.5 eV too high on germanium. Barriers for holes were 0.7 eV too high on average, and Al₂O₃'s and HfO₂'s on silicon 0.9 to 2.3 eV too high. Nine of the alloy channels weren't compared, SiGe among them. The channel's gap, which the barrier for electrons subtracts, is unchecked, as are the density, the permittivity and the bonds.", "properties": {}}, "caveats": ["The potential feels no long-range field, and it sets where the ions near the interface end up, and so the interface's dipole. Melting eight pairs again in r²SCAN moved their mean barriers by up to 0.7 eV, and the standard errors leave that out.", "A stack has a gap if r²SCAN gives it over 0.3 eV at its one k-point. The others are averaged in, and the mean is unsound if they are the majority.", "By our own rule, a cell is partly crystallised if its cations' strongest Bragg peak is over half a perfect crystal's. Glassy ones have 0.15 to 0.4 of it, and some lie between.", "The hybrid's gaps of these glasses can miss those of real films by about 2 eV either way. Silica's is 9.9 eV against a measured 8.9 (Afanas'ev and Stesmans, 2000)."], "caution": "Some of these results are doubtful; see the notes after them.", "this_stack": {"electron_barrier_ev": 4.616, "hole_barrier_ev": 5.195, "r2scan_gap_at_one_k_point_ev": 0.755}, "mean_of_all_stacks": {"electron_barrier_ev": 4.811, "hole_barrier_ev": 5.0, "percent_with_a_gap": 50.0}, "partly_crystallised": false, "strongest_bragg_peak_of_the_cations": 0.191, "mean_atom_of_the_channel_faces": {"bonds_to_insulator_anions": 2.062, "bonds_to_insulator_cations": 0.062, "bonds_along_the_face": 0.0, "share_with_under_four_bonds": 0.062}, "largest_force_left_ev_angstrom": 0.041, "quench_ps": 13.8, "structure_from_learned_potential": {"lattice_angstrom": [[11.592, 0.0, 0.0], [0.0, 11.592, 0.0], [0.0, 0.0, 32.891]], "sites_fractional": [["Ge", 0.9927, 0.9664, 0.4401], ["Ge", 0.2536, 0.2889, 0.4354], ["Ge", 0.9924, 0.471, 0.4351], ["Ge", 0.2672, 0.7668, 0.4462], ["Ge", 0.4813, 0.9668, 0.4439], ["Ge", 0.7501, 0.312, 0.4337], ["Ge", 0.4653, 0.4395, 0.48], ["Ge", 0.7688, 0.7853, 0.4549], ["Ge", 0.1201, 0.3736, 0.3871], ["Sn", 0.3768, 0.1266, 0.401], ["Ge", 0.1339, 0.8675, 0.3949], ["Sn", 0.397, 0.591, 0.406], ["Ge", 0.6009, 0.4146, 0.3922], ["Sn", 0.8658, 0.1292, 0.4039], ["Ge", 0.6261, 0.8679, 0.4008], ["Sn", 0.8705, 0.636, 0.4031], ["Ge", 0.9946, 0.2426, 0.3513], ["Ge", 0.2489, 0.0007, 0.3529], ["Ge", 0.0035, 0.7512, 0.353], ["Ge", 0.2505, 0.5032, 0.3516], ["Ge", 0.5053, 0.2565, 0.3533], ["Ge", 0.745, 0.9966, 0.3553], ["Ge", 0.502, 0.7461, 0.3553], ["Ge", 0.7512, 0.5067, 0.3514], ["Ge", 0.125, 0.125, 0.3098], ["Ge", 0.375, 0.375, 0.3098], ["Ge", 0.125, 0.625, 0.3098], ["Ge", 0.375, 0.875, 0.3098], ["Ge", 0.625, 0.125, 0.3098], ["Ge", 0.875, 0.375, 0.3098], ["Ge", 0.625, 0.625, 0.3098], ["Ge", 0.875, 0.875, 0.3098], ["Ge", 0.0041, 0.9959, 0.2672], ["Ge", 0.2459, 0.2541, 0.2672], ["Ge", 0.0041, 0.4959, 0.2672], ["Ge", 0.2459, 0.7541, 0.2672], ["Ge", 0.5041, 0.9959, 0.2672], ["Ge", 0.7459, 0.2541, 0.2672], ["Ge", 0.5041, 0.4959, 0.2672], ["Ge", 0.7459, 0.7541, 0.2672], ["Ge", 0.125, 0.375, 0.2217], ["Sn", 0.375, 0.125, 0.2217], ["Ge", 0.125, 0.875, 0.2217], ["Sn", 0.375, 0.625, 0.2217], ["Ge", 0.625, 0.375, 0.2217], ["Sn", 0.875, 0.125, 0.2217], ["Ge", 0.625, 0.875, 0.2217], ["Sn", 0.875, 0.625, 0.2217], ["Ge", 0.0041, 0.2541, 0.1762], ["Ge", 0.2459, 0.9959, 0.1762], ["Ge", 0.0041, 0.7541, 0.1762], ["Ge", 0.2459, 0.4959, 0.1762], ["Ge", 0.5041, 0.2541, 0.1762], ["Ge", 0.7459, 0.9959, 0.1762], ["Ge", 0.5041, 0.7541, 0.1762], ["Ge", 0.7459, 0.4959, 0.1762], ["Ge", 0.125, 0.125, 0.1336], ["Ge", 0.375, 0.375, 0.1336], ["Ge", 0.125, 0.625, 0.1336], ["Ge", 0.375, 0.875, 0.1336], ["Ge", 0.625, 0.125, 0.1336], ["Ge", 0.875, 0.375, 0.1336], ["Ge", 0.625, 0.625, 0.1336], ["Ge", 0.875, 0.875, 0.1336], ["Ge", 0.0144, 0.9936, 0.089], ["Ge", 0.2436, 0.2572, 0.0895], ["Ge", 0.9981, 0.5081, 0.091], ["Ge", 0.2489, 0.748, 0.0912], ["Ge", 0.4992, 0.0078, 0.092], ["Ge", 0.7594, 0.2496, 0.0891], ["Ge", 0.5158, 0.4872, 0.0896], ["Ge", 0.7512, 0.7512, 0.0913], ["Ge", 0.1271, 0.3938, 0.0478], ["Sn", 0.3819, 0.1419, 0.042], ["Ge", 0.1382, 0.87, 0.0446], ["Sn", 0.3941, 0.6303, 0.0472], ["Ge", 0.6516, 0.38, 0.0429], ["Sn", 0.9157, 0.1451, 0.0412], ["Ge", 0.642, 0.895, 0.054], ["Sn", 0.8958, 0.6526, 0.0411], ["Ge", 0.0145, 0.3094, 0.9907], ["Ge", 0.2927, 0.967, 0.0029], ["Ge", 0.0137, 0.7933, 0.9844], ["Ge", 0.2757, 0.4837, 0.0039], ["Ge", 0.5497, 0.2375, 0.9979], ["Ge", 0.7521, 0.0287, 0.008], ["Ge", 0.508, 0.7933, 0.0121], ["Ge", 0.7909, 0.4926, 0.9983], ["O", 0.8319, 0.2048, 0.7104], ["O", 0.6707, 0.6417, 0.7363], ["O", 0.8896, 0.8769, 0.4658], ["O", 0.0277, 0.3097, 0.5345], ["Si", 0.9094, 0.1364, 0.7432], ["Si", 0.2699, 0.81, 0.8633], ["O", 0.4062, 0.8752, 0.984], ["O", 0.0334, 0.0907, 0.7255], ["Si", 0.0572, 0.2648, 0.8011], ["O", 0.421, 0.5067, 0.5697], ["O", 0.9507, 0.4595, 0.5855], ["O", 0.2421, 0.0238, 0.9568], ["O", 0.889, 0.9008, 0.9003], ["O", 0.7893, 0.0247, 0.9556], ["O", 0.7359, 0.4175, 0.7262], ["O", 0.0768, 0.5637, 0.6789], ["O", 0.5631, 0.3327, 0.7913], ["O", 0.6059, 0.4835, 0.6165], ["O", 0.317, 0.3617, 0.9712], ["O", 0.5065, 0.4082, 0.6816], ["O", 0.9971, 0.9421, 0.9698], ["O", 0.1931, 0.0506, 0.5509], ["Si", 0.1542, 0.0761, 0.7507], ["Si", 0.8506, 0.7691, 0.9082], ["Si", 0.6762, 0.9543, 0.5958], ["O", 0.8846, 0.5859, 0.7206], ["Si", 0.3394, 0.3995, 0.5556], ["O", 0.6187, 0.4308, 0.5401], ["Si", 0.9321, 0.6074, 0.5891], ["O", 0.6035, 0.9576, 0.6379], ["O", 0.6212, 0.1059, 0.0095], ["Si", 0.3852, 0.2256, 0.6221], ["O", 0.9099, 0.7267, 0.9505], ["O", 0.2145, 0.5278, 0.9484], ["O", 0.6264, 0.066, 0.8902], ["O", 0.7235, 0.5415, 0.9533], ["Si", 0.4229, 0.4985, 0.7038], ["O", 0.2491, 0.7109, 0.6942], ["O", 0.7494, 0.82, 0.7735], ["O", 0.6039, 0.7145, 0.9819], ["O", 0.1786, 0.8488, 0.6185], ["O", 0.4061, 0.3404, 0.5173], ["O", 0.1518, 0.9579, 0.7772], ["Si", 0.5394, 0.9371, 0.6812], ["O", 0.5448, 0.2637, 0.8678], ["Si", 0.5469, 0.0783, 0.5266], ["O", 0.8766, 0.3819, 0.4519], ["O", 0.354, 0.8961, 0.5716], ["O", 0.7153, 0.7588, 0.5044], ["O", 0.2338, 0.526, 0.8279], ["O", 0.1597, 0.185, 0.7821], ["O", 0.7498, 0.3172, 0.8323], ["O", 0.8928, 0.3934, 0.9769], ["Si", 0.9165, 0.0806, 0.5901], ["O", 0.5223, 0.7884, 0.7705], ["O", 0.9539, 0.8658, 0.8002], ["Si", 0.5392, 0.17, 0.9046], ["O", 0.7239, 0.8278, 0.5836], ["O", 0.2668, 0.071, 0.7221], ["O", 0.6067, 0.1968, 0.5412], ["Si", 0.1234, 0.3791, 0.5093], ["O", 0.9407, 0.2161, 0.6], ["O", 0.9943, 0.9823, 0.6142], ["O", 0.8134, 0.6298, 0.5632], ["O", 0.4598, 0.6307, 0.6926], ["O", 0.974, 0.109, 0.9133], ["O", 0.9191, 0.3959, 0.68], ["Si", 0.6804, 0.3096, 0.5286], ["Si", 0.0642, 0.1296, 0.8756], ["O", 0.3451, 0.3362, 0.8125], ["O", 0.6329, 0.8659, 0.7081], ["Si", 0.551, 0.5762, 0.8671], ["O", 0.031, 0.6059, 0.8161], ["O", 0.7691, 0.963, 0.8342], ["O", 0.0651, 0.5864, 0.8966], ["O", 0.076, 0.4813, 0.4797], ["Si", 0.5607, 0.5209, 0.5721], ["Si", 0.1653, 0.6447, 0.9233], ["O", 0.9375, 0.2256, 0.78], ["O", 0.4066, 0.0827, 0.5277], ["O", 0.9607, 0.0586, 0.5431], ["Si", 0.6435, 0.7765, 0.7458], ["O", 0.0467, 0.2481, 0.8502], ["O", 0.5726, 0.2425, 0.9449], ["Si", 0.4337, 0.3401, 0.774], ["Si", 0.323, 0.4341, 0.8466], ["O", 0.5635, 0.69, 0.8398], ["O", 0.1963, 0.1291, 0.8909], ["O", 0.3542, 0.4082, 0.4407], ["O", 0.3041, 0.9265, 0.8871], ["O", 0.8892, 0.6998, 0.8682], ["O", 0.5367, 0.6102, 0.9147], ["O", 0.3459, 0.2193, 0.669], ["O", 0.7096, 0.3166, 0.6571], ["Si", 0.5871, 0.3694, 0.644], ["O", 0.6688, 0.5055, 0.8618], ["O", 0.6299, 0.1248, 0.8135], ["O", 0.0816, 0.3971, 0.7899], ["Si", 0.2234, 0.3844, 0.9343], ["Si", 0.3804, 0.143, 0.7085], ["O", 0.7139, 0.748, 0.9138], ["O", 0.3136, 0.3148, 0.5938], ["O", 0.8053, 0.311, 0.5486], ["Si", 0.4992, 0.7973, 0.8187], ["Si", 0.769, 0.544, 0.7445], ["O", 0.216, 0.4433, 0.5389], ["O", 0.895, 0.474, 0.8599], ["O", 0.3736, 0.8697, 0.4651], ["Si", 0.6462, 0.6529, 0.9411], ["O", 0.1832, 0.2761, 0.4826], ["O", 0.3634, 0.7862, 0.8284], ["Si", 0.3754, 0.7297, 0.6738], ["O", 0.1674, 0.5804, 0.7527], ["Si", 0.913, 0.9975, 0.9345], ["O", 0.2874, 0.4891, 0.691], ["Si", 0.0475, 0.858, 0.6021], ["Si", 0.1235, 0.7194, 0.5324], ["Si", 0.94, 0.5358, 0.6781], ["O", 0.519, 0.2674, 0.6201], ["O", 0.0454, 0.0257, 0.8439], ["O", 0.5887, 0.9853, 0.5595], ["O", 0.8377, 0.0271, 0.7601], ["O", 0.269, 0.3787, 0.8885], ["Si", 0.08, 0.0, 0.5287], ["O", 0.8848, 0.5881, 0.6379], ["Si", 0.971, 0.591, 0.8599], ["Si", 0.075, 0.9164, 0.8157], ["O", 0.4121, 0.1155, 0.9113], ["Si", 0.3274, 0.0311, 0.5637], ["O", 0.0721, 0.8609, 0.5481], ["O", 0.4245, 0.8577, 0.6803], ["O", 0.4403, 0.5005, 0.8561], ["Si", 0.6236, 0.2591, 0.8266], ["O", 0.4101, 0.2322, 0.7447], ["O", 0.0913, 0.0001, 0.4804], ["O", 0.6739, 0.2989, 0.4796], ["Si", 0.8284, 0.9208, 0.7919], ["O", 0.7853, 0.5238, 0.7929], ["O", 0.3625, 0.0974, 0.6049], ["O", 0.5751, 0.0328, 0.4808], ["O", 0.1446, 0.8219, 0.8421], ["O", 0.137, 0.7344, 0.9592], ["Si", 0.2882, 0.7913, 0.5941], ["O", 0.2393, 0.7063, 0.5593], ["O", 0.7829, 0.046, 0.5971], ["O", 0.2634, 0.7014, 0.8949], ["Si", 0.6434, 0.0152, 0.8442], ["Si", 0.7138, 0.7194, 0.5524], ["O", 0.3663, 0.717, 0.6246], ["O", 0.4259, 0.4648, 0.7517], ["Si", 0.7749, 0.4548, 0.8356], ["O", 0.5919, 0.652, 0.5602], ["O", 0.4911, 0.0598, 0.6991], ["Si", 0.1918, 0.5855, 0.7044], ["O", 0.0279, 0.6316, 0.5475], ["Si", 0.2915, 0.0464, 0.9116], ["O", 0.1593, 0.737, 0.4855], ["O", 0.1021, 0.3216, 0.9444], ["Si", 0.129, 0.5269, 0.7953], ["Si", 0.9313, 0.3311, 0.5693], ["O", 0.5457, 0.919, 0.8362], ["Si", 0.8011, 0.3327, 0.6938], ["O", 0.9737, 0.7459, 0.6068]]}, "structure_after_r2scan": {"lattice_angstrom": [[11.592, 0.0, 0.0], [0.0, 11.592, 0.0], [0.0, 0.0, 32.891]], "sites_fractional": [["Ge", 0.9812, 0.9601, 0.4402], ["Ge", 0.246, 0.2816, 0.4349], ["Ge", 0.9797, 0.4607, 0.4366], ["Ge", 0.256, 0.7571, 0.4455], ["Ge", 0.4685, 0.956, 0.4431], ["Ge", 0.7346, 0.3077, 0.4343], ["Ge", 0.4499, 0.4293, 0.4829], ["Ge", 0.7561, 0.778, 0.4538], ["Ge", 0.1123, 0.3706, 0.3882], ["Sn", 0.3711, 0.1219, 0.4016], ["Ge", 0.1255, 0.8641, 0.3943], ["Sn", 0.3915, 0.5899, 0.4032], ["Ge", 0.5955, 0.4116, 0.3907], ["Sn", 0.8577, 0.1275, 0.4032], ["Ge", 0.6175, 0.8635, 0.4007], ["Sn", 0.8672, 0.6308, 0.4047], ["Ge", 0.9913, 0.24, 0.351], ["Ge", 0.2453, 0.9965, 0.3526], ["Ge", 0.998, 0.7464, 0.3526], ["Ge", 0.2447, 0.4978, 0.3516], ["Ge", 0.5014, 0.2525, 0.3529], ["Ge", 0.7396, 0.992, 0.3548], ["Ge", 0.4979, 0.7428, 0.3543], ["Ge", 0.7486, 0.5031, 0.3515], ["Ge", 0.125, 0.125, 0.3098], ["Ge", 0.375, 0.375, 0.3098], ["Ge", 0.125, 0.625, 0.3098], ["Ge", 0.375, 0.875, 0.3098], ["Ge", 0.625, 0.125, 0.3098], ["Ge", 0.875, 0.375, 0.3098], ["Ge", 0.625, 0.625, 0.3098], ["Ge", 0.875, 0.875, 0.3098], ["Ge", 0.0041, 0.9959, 0.2672], ["Ge", 0.2459, 0.2541, 0.2672], ["Ge", 0.0041, 0.4959, 0.2672], ["Ge", 0.2459, 0.7541, 0.2672], ["Ge", 0.5041, 0.9959, 0.2672], ["Ge", 0.7459, 0.2541, 0.2672], ["Ge", 0.5041, 0.4959, 0.2672], ["Ge", 0.7459, 0.7541, 0.2672], ["Ge", 0.125, 0.375, 0.2217], ["Sn", 0.375, 0.125, 0.2217], ["Ge", 0.125, 0.875, 0.2217], ["Sn", 0.375, 0.625, 0.2217], ["Ge", 0.625, 0.375, 0.2217], ["Sn", 0.875, 0.125, 0.2217], ["Ge", 0.625, 0.875, 0.2217], ["Sn", 0.875, 0.625, 0.2217], ["Ge", 0.0041, 0.2541, 0.1762], ["Ge", 0.2459, 0.9959, 0.1762], ["Ge", 0.0041, 0.7541, 0.1762], ["Ge", 0.2459, 0.4959, 0.1762], ["Ge", 0.5041, 0.2541, 0.1762], ["Ge", 0.7459, 0.9959, 0.1762], ["Ge", 0.5041, 0.7541, 0.1762], ["Ge", 0.7459, 0.4959, 0.1762], ["Ge", 0.125, 0.125, 0.1336], ["Ge", 0.375, 0.375, 0.1336], ["Ge", 0.125, 0.625, 0.1336], ["Ge", 0.375, 0.875, 0.1336], ["Ge", 0.625, 0.125, 0.1336], ["Ge", 0.875, 0.375, 0.1336], ["Ge", 0.625, 0.625, 0.1336], ["Ge", 0.875, 0.875, 0.1336], ["Ge", 0.0164, 0.9924, 0.0893], ["Ge", 0.2434, 0.2562, 0.0902], ["Ge", 0.9967, 0.5088, 0.0914], ["Ge", 0.2445, 0.7488, 0.0915], ["Ge", 0.4976, 0.0077, 0.0922], ["Ge", 0.7568, 0.2504, 0.0892], ["Ge", 0.5137, 0.4872, 0.09], ["Ge", 0.7494, 0.7502, 0.0919], ["Ge", 0.1229, 0.3902, 0.0492], ["Sn", 0.3726, 0.1349, 0.0415], ["Ge", 0.1316, 0.8647, 0.0435], ["Sn", 0.3873, 0.6278, 0.0478], ["Ge", 0.6425, 0.3753, 0.0428], ["Sn", 0.9085, 0.1369, 0.042], ["Ge", 0.6338, 0.8877, 0.0543], ["Sn", 0.8857, 0.6453, 0.0405], ["Ge", 0.0077, 0.3021, 0.9944], ["Ge", 0.2849, 0.9605, 0.0031], ["Ge", 0.9994, 0.7835, 0.9867], ["Ge", 0.2675, 0.4814, 0.0052], ["Ge", 0.539, 0.2306, 0.9995], ["Ge", 0.7426, 0.0232, 0.0101], ["Ge", 0.5005, 0.7871, 0.0119], ["Ge", 0.783, 0.483, 0.9998], ["O", 0.814, 0.1833, 0.711], ["O", 0.6514, 0.6188, 0.7359], ["O", 0.8755, 0.8719, 0.4645], ["O", 0.018, 0.283, 0.534], ["Si", 0.8883, 0.1148, 0.7447], ["Si", 0.2506, 0.7999, 0.8644], ["O", 0.4014, 0.8727, 0.9837], ["O", 0.0134, 0.07, 0.7278], ["Si", 0.0331, 0.2492, 0.8021], ["O", 0.4063, 0.4858, 0.5716], ["O", 0.928, 0.4379, 0.5802], ["O", 0.2273, 0.0136, 0.9572], ["O", 0.8652, 0.8945, 0.9026], ["O", 0.7718, 0.0249, 0.9571], ["O", 0.7212, 0.3959, 0.7271], ["O", 0.06, 0.5391, 0.6784], ["O", 0.5491, 0.3185, 0.7925], ["O", 0.5884, 0.4688, 0.619], ["O", 0.3119, 0.3593, 0.9734], ["O", 0.4898, 0.3891, 0.6836], ["O", 0.9765, 0.9329, 0.9719], ["O", 0.1735, 0.0336, 0.5533], ["Si", 0.1346, 0.0606, 0.7531], ["Si", 0.8351, 0.7603, 0.9095], ["Si", 0.6554, 0.9323, 0.5966], ["O", 0.8645, 0.5671, 0.7174], ["Si", 0.324, 0.3796, 0.557], ["O", 0.6075, 0.4072, 0.5443], ["Si", 0.9136, 0.5869, 0.5859], ["O", 0.5853, 0.9349, 0.6393], ["O", 0.6175, 0.1071, 0.0149], ["Si", 0.3669, 0.2079, 0.6238], ["O", 0.8948, 0.719, 0.9515], ["O", 0.1997, 0.5186, 0.9497], ["O", 0.6018, 0.0458, 0.89], ["O", 0.7144, 0.528, 0.9545], ["Si", 0.4042, 0.4785, 0.7053], ["O", 0.2285, 0.689, 0.6948], ["O", 0.7313, 0.7958, 0.7735], ["O", 0.5964, 0.7055, 0.9822], ["O", 0.1547, 0.8214, 0.6186], ["O", 0.3914, 0.3232, 0.5184], ["O", 0.1335, 0.9446, 0.7808], ["Si", 0.5185, 0.9157, 0.6821], ["O", 0.5339, 0.251, 0.8694], ["Si", 0.5274, 0.058, 0.5276], ["O", 0.8588, 0.378, 0.4535], ["O", 0.333, 0.8786, 0.5741], ["O", 0.6995, 0.7472, 0.5031], ["O", 0.2128, 0.5004, 0.8282], ["O", 0.1381, 0.1728, 0.783], ["O", 0.7359, 0.3105, 0.834], ["O", 0.8887, 0.3869, 0.9791], ["Si", 0.8957, 0.0594, 0.5894], ["O", 0.503, 0.7593, 0.7721], ["O", 0.934, 0.8484, 0.8011], ["Si", 0.5224, 0.1551, 0.9054], ["O", 0.7016, 0.8063, 0.5832], ["O", 0.2473, 0.0556, 0.7245], ["O", 0.5905, 0.1762, 0.5404], ["Si", 0.1108, 0.3592, 0.5096], ["O", 0.9184, 0.1957, 0.5985], ["O", 0.9752, 0.9624, 0.6135], ["O", 0.7962, 0.6115, 0.5597], ["O", 0.4393, 0.6109, 0.6936], ["O", 0.9578, 0.0991, 0.9151], ["O", 0.9009, 0.3735, 0.6793], ["Si", 0.663, 0.2889, 0.5275], ["Si", 0.0427, 0.1164, 0.8761], ["O", 0.3335, 0.3163, 0.8153], ["O", 0.6096, 0.8437, 0.7097], ["Si", 0.5301, 0.5679, 0.8689], ["O", 0.0168, 0.594, 0.8173], ["O", 0.7435, 0.938, 0.8344], ["O", 0.0501, 0.5738, 0.8978], ["O", 0.061, 0.4638, 0.4819], ["Si", 0.5458, 0.5014, 0.5736], ["Si", 0.1497, 0.6346, 0.9241], ["O", 0.9145, 0.2036, 0.7818], ["O", 0.3872, 0.0638, 0.5291], ["O", 0.9405, 0.0364, 0.5426], ["Si", 0.6233, 0.7527, 0.7467], ["O", 0.0268, 0.2366, 0.8514], ["O", 0.5606, 0.2216, 0.9463], ["Si", 0.4188, 0.3214, 0.7758], ["Si", 0.3075, 0.4168, 0.8481], ["O", 0.5325, 0.6915, 0.847], ["O", 0.1765, 0.1073, 0.8888], ["O", 0.3509, 0.3954, 0.4414], ["O", 0.2946, 0.9117, 0.889], ["O", 0.8812, 0.6969, 0.8691], ["O", 0.5241, 0.5883, 0.9176], ["O", 0.3292, 0.2011, 0.6709], ["O", 0.6907, 0.2965, 0.6579], ["Si", 0.569, 0.3524, 0.6454], ["O", 0.6482, 0.5037, 0.8577], ["O", 0.6223, 0.1148, 0.8148], ["O", 0.0507, 0.3822, 0.79], ["Si", 0.2148, 0.3748, 0.9372], ["Si", 0.3625, 0.1244, 0.7105], ["O", 0.6996, 0.7296, 0.9129], ["O", 0.295, 0.2957, 0.5952], ["O", 0.7939, 0.2815, 0.542], ["Si", 0.4728, 0.7873, 0.8189], ["Si", 0.7534, 0.5246, 0.7435], ["O", 0.2008, 0.4235, 0.5401], ["O", 0.8743, 0.4707, 0.8618], ["O", 0.3585, 0.8617, 0.4641], ["Si", 0.6349, 0.6374, 0.9422], ["O", 0.173, 0.2617, 0.4814], ["O", 0.3352, 0.7793, 0.8263], ["Si", 0.3543, 0.7086, 0.6743], ["O", 0.1467, 0.5587, 0.753], ["Si", 0.8942, 0.9896, 0.9367], ["O", 0.2692, 0.4671, 0.692], ["Si", 0.0254, 0.8368, 0.6012], ["Si", 0.1094, 0.7023, 0.531], ["Si", 0.9233, 0.5129, 0.6762], ["O", 0.5002, 0.2514, 0.6211], ["O", 0.0127, 0.0168, 0.8436], ["O", 0.5658, 0.9663, 0.5614], ["O", 0.8147, 0.0058, 0.7608], ["O", 0.2578, 0.3648, 0.8912], ["Si", 0.0632, 0.9826, 0.5294], ["O", 0.8731, 0.5624, 0.6349], ["Si", 0.9563, 0.5835, 0.8612], ["Si", 0.0511, 0.9045, 0.8181], ["O", 0.3915, 0.1095, 0.9111], ["Si", 0.3084, 0.0136, 0.5655], ["O", 0.0566, 0.8423, 0.5475], ["O", 0.403, 0.837, 0.6803], ["O", 0.4207, 0.4918, 0.8563], ["Si", 0.612, 0.2484, 0.8281], ["O", 0.3965, 0.2122, 0.7467], ["O", 0.0791, 0.9859, 0.4814], ["O", 0.6478, 0.2919, 0.4784], ["Si", 0.8066, 0.8987, 0.7925], ["O", 0.7769, 0.5097, 0.7917], ["O", 0.3449, 0.0796, 0.6066], ["O", 0.559, 0.0128, 0.4823], ["O", 0.1207, 0.8171, 0.8475], ["O", 0.1219, 0.7264, 0.9591], ["Si", 0.2677, 0.7703, 0.5945], ["O", 0.2253, 0.6886, 0.5577], ["O", 0.7628, 0.0234, 0.5972], ["O", 0.2477, 0.6882, 0.8946], ["Si", 0.6218, 0.0006, 0.8435], ["Si", 0.6956, 0.7015, 0.5504], ["O", 0.3446, 0.6947, 0.6251], ["O", 0.4063, 0.4452, 0.7532], ["Si", 0.7586, 0.4485, 0.8355], ["O", 0.5755, 0.6303, 0.5585], ["O", 0.4705, 0.0381, 0.7004], ["Si", 0.1726, 0.5631, 0.7049], ["O", 0.0146, 0.6143, 0.5467], ["Si", 0.2749, 0.0337, 0.9117], ["O", 0.1459, 0.7228, 0.4842], ["O", 0.0975, 0.307, 0.9484], ["Si", 0.1077, 0.508, 0.7961], ["Si", 0.9141, 0.3072, 0.566], ["O", 0.5178, 0.915, 0.8307], ["Si", 0.7837, 0.3109, 0.6942], ["O", 0.9462, 0.7285, 0.6042]]}, "definitions": "The barrier for holes is the channel's valence edge less the insulator's, and that for electrons is the insulator's conduction edge less the channel's. By our own rule, the glass's valence edge passes over one filled level for every 20 anions, which in oxides usually puts it 0.2 to 0.7 eV under the highest, and with nitrogen can put it further. Its conduction edge passes over up to as many empty levels that are spread over fewer than ten atoms.", "notes_on_the_results": {"caveats": ["The channel has next to no gap in this calculation, and any that the real one has would lower the barrier for electrons."]}, "run_times": ["r²SCAN and HSE06 on the channel's crystal in our DFT code (8 atoms): 55 s on 16 vCPUs (Intel Xeon).", "melt, quench and vibrations of the glass with PET-MAD, 6 runs (117 atoms): 2,438 to 2,602 s each on 4 vCPUs (AMD EPYC).", "r²SCAN relaxation of the glass in our DFT code, 6 runs (117 atoms): 114 to 294 s each on 16 vCPUs (AMD EPYC, Intel Xeon).", "levels of the glass in our DFT code, once with HSE06 and twice with dielectric-dependent PBE0, 6 runs (117 atoms): 205 to 374 s each on 16 vCPUs (AMD EPYC, Intel Xeon).", "melt and quench of the insulator on the channel with PET-MAD, 10 runs (251 atoms): 525 to 2,206 s each on 16 vCPUs (AMD EPYC, Intel Xeon).", "r²SCAN relaxation of the stack in our DFT code, 10 runs (251 atoms): 273 to 662 s each on 16 vCPUs (AMD EPYC, Intel Xeon)."]}